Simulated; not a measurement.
{"formula": "Ti3GeC2", "space_group": "P6_3/mmc", "property": "plasma frequency and Fermi velocity", "method": {"name": "r²SCAN", "program": "The DFT code and BoltzTraP2 26.3.1", "known_error": "In our tests on 28 metals, its plasma frequencies missed the measured ones by 13% in the median and were mostly too high, most of all in the magnets Fe and FeSn, at 1.7 and 2.6 times the measured."}, "notes": ["BoltzTraP2 interpolated the bands from 364 irreducible k-points. The sums over the Fermi surface are at 300 K, without spin–orbit coupling. The plasma frequency is Drude's, unscreened. All electrons are taken to have one mean free path λ, which isn't calculated. Correlations that make electrons heavier are left out."], "values": {"plasma_frequency_eV": 4.26, "rms_fermi_velocity_1e5_m_per_s": 5.1, "resistivity_times_mean_free_path_1e-16_ohm_m2": 15.6, "lowest_plasma_frequency_eV": 4.03, "highest_plasma_frequency_eV": 4.37, "resistivity_times_mean_free_path_along_best_axis_1e-16_ohm_m2": 14.9, "resistivity_times_mean_free_path_along_worst_axis_1e-16_ohm_m2": 17.0}, "structure": {"cell": {"a": 3.09, "c": 17.803}, "sites": [["Ti", "2a", 0, 0, 0], ["Ti", "4f", "1/3", "2/3", 0.1328], ["Ge", "2b", 0, 0, 0.25], ["C", "4f", "1/3", "2/3", 0.572]], "relaxed_in": "r²SCAN", "starting_structure": "a calculated one from the Materials Project"}, "ground_state": {"method": "r²SCAN", "program": "dft", "energy_above_hull_meV_per_atom": 0, "magnetic_order": "none"}, "notes_on_the_results": {"notes": ["The plasma frequency is 4.37 eV in the ab plane and 4.03 along c, with a root mean square of 4.26.", "The resistivity times λ is 14.9 × 10⁻¹⁶ Ω m² in the ab plane and 17.0 along c, with a harmonic mean of 15.6."]}, "run_times": {"this_property": ["r²SCAN single point with band energies (12 atoms, 507 k-points, bands at 54 k-points): 7 s on 4 vCPUs (AMD EPYC).", "r²SCAN single point with band energies, 4 runs (12 atoms, 507 k-points): from 6 s (bands at 144 k-points) to 14 s (bands at 320 k-points) on 16 vCPUs, summing to 38 s.", "BoltzTraP2, band interpolation and Boltzmann transport, 3 runs (12 atoms, 7 bands): from 8 s (54 irreducible k-points) to 9 s (364 irreducible k-points) on 4 vCPUs (AMD EPYC), summing to 25 s.", "Together these used 12 vCPU-minutes."]}}